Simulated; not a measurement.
{"formula": "KZnNpO5", "space_group": "C2/c", "property": "electric field gradients and quadrupole couplings", "method": {"name": "r²SCAN", "program": "dft", "known_error": "In our tests on 74 crystals, 83 quadrupole couplings of various elements lay typically 10% from the measured ones, and within 25% four times in five, though small ones can be far off."}, "notes": ["The gradients are for atoms at rest. Vzz is the tensor's principal value of largest size. A coupling is the size of eQVzz/h, for the isotope's tabulated quadrupole moment Q (Stone, IAEA, INDC(NDS)-0833, 2021). A site's number counts its element's sites in the structure's order. The gradients are calculated with harder PAW data than usual, which can change the gradients at elements other than Np by about a tenth.", "Spin–orbit coupling is left out, which can move the gradients at and beside Np. In our tests it moved some heavy elements' by next to nothing, and Bi's in Bi₂Se₃ by over half.", "The remaining notes are on the crystal's structure and ground state.", "Where empty 5f levels set the gap, that in r²SCAN can be far narrower than a hybrid functional's, and we haven't tested it against measurement.", "With spin–orbit coupling a gap in r²SCAN is usually too narrow, so it needn't be nearer the real one than the gap without."], "values": {"sites": {"K": {"Vzz_1e21_V_per_m2": 3.31, "asymmetry": 0.36, "isotope": "39K", "quadrupole_coupling_size_MHz": 4.83, "highest_NQR_line_MHz": 2.47}, "Zn": {"Vzz_1e21_V_per_m2": 1.73, "asymmetry": 0.48, "isotope": "67Zn", "quadrupole_coupling_size_MHz": 5.1, "highest_NQR_line_MHz": 1.47}, "Np": {"Vzz_1e21_V_per_m2": -31.6, "asymmetry": 0.16, "Vzz_axis": "towards a neighbouring O"}, "O1": {"Vzz_1e21_V_per_m2": 4.38, "asymmetry": 0.03, "isotope": "17O", "quadrupole_coupling_size_MHz": 2.71, "highest_NQR_line_MHz": 0.814}, "O2": {"Vzz_1e21_V_per_m2": 5.19, "asymmetry": 0.52, "isotope": "17O", "quadrupole_coupling_size_MHz": 3.21, "highest_NQR_line_MHz": 0.919}, "O3": {"Vzz_1e21_V_per_m2": 5.89, "asymmetry": 0.33, "isotope": "17O", "quadrupole_coupling_size_MHz": 3.65, "highest_NQR_line_MHz": 1.07}}}, "structure": {"cell": {"a": 7.331, "b": 9.587, "c": 8.046, "beta": 116.42}, "sites": [["K", "4e", 0, 0.3315, 0.25], ["Zn", "4e", 0, 0.6929, 0.25], ["Np", "4a", 0, 0, 0], ["O", "4e", 0, 0.0614, 0.25], ["O", "8f", 0.0861, 0.1902, 0.5995], ["O", "8f", 0.2165, 0.4368, 0.9017]], "relaxed_in": "r²SCAN", "starting_structure": "a calculated one from the Alexandria database"}, "ground_state": {"method": "r²SCAN", "program": "dft", "energy_above_hull_meV_per_atom": 101, "magnetic_order": "none"}, "run_times": {"this_property": ["r²SCAN single point with electric field gradients (16 atoms, 180 k-points, 800 eV cutoff): 30 s on 16 vCPUs (Intel Xeon)."]}}